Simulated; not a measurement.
{"formula": "Nd2Zr2O7", "space_group": "Fd-3m", "property": "electronic permittivity and Born charges", "method": {"name": "HSE06 perturbation theory, with the ions held, on the structure from r²SCAN", "program": "our DFT code", "known_error": "In our tests of HSE06 on 19 crystals without moments, the electronic permittivity was typically 2% from the measured one, and at worst 35% too low, but no tested crystal had 4f in the core."}, "notes": ["The indices and the reflectance, at normal incidence, hold well below the gap and above the vibrations, and the polarisability is by Clausius and Mossotti's relation.", "Tensors have x along a and y in the plane of a and b, and a Born tensor is that of the atom at its site's listed position, with a row for each direction of the field. An element's sites are numbered in the structure's order.", "The structure's stability wasn't tested in HSE06.", "The remaining notes are on the crystal's structure and ground state.", "Nd is calculated as trivalent, with its 4f electrons held in the core, so their moment and levels are left out. Its PAW file is pslibrary's, regenerated with an added f projector that was set by agreement with VASP.", "The gap in r²SCAN is usually too narrow, but the 4f levels that are left out, above all Pr's and Tb's, can really lie inside a wide gap, and make the real one narrower still."], "caution": "The crystal's structure or ground state is in some doubt; see the notes after the results.", "structure": {"origin_choice": 2, "cell": {"a": 10.709}, "sites": [["Nd", "16c", 0, 0, 0], ["Zr", "16d", 0.5, 0.5, 0.5], ["O", "8a", 0.125, 0.125, 0.125], ["O", "48f", 0.4157, 0.125, 0.125]], "relaxed_in": "r²SCAN", "starting_structure": "a measured one from the Crystallography Open Database"}, "values": {"electronic_permittivity": 4.17, "refractive_index": 2.04, "principal_refractive_indices": [2.043, 2.043, 2.043], "birefringence": 0.0, "reflectance_below_the_gap": 0.117, "electronic_polarisability_Å3_per_formula_unit": 18.8, "electronic_permittivity_tensor": [[4.17, 0, 0], [0, 4.17, 0], [0, 0, 4.17]], "born_charges_e": [{"site": "Nd", "mean": 4.06, "tensor": [[4.06, 0.09, 0.09], [0.09, 4.06, 0.09], [0.09, 0.09, 4.06]]}, {"site": "Zr", "mean": 5.5, "tensor": [[5.5, -0.35, -0.35], [-0.35, 5.5, -0.35], [-0.35, -0.35, 5.5]]}, {"site": "O1", "mean": -2.75}, {"site": "O2", "mean": -2.73, "tensor": [[-2.42, 0, 0], [0, -2.88, -0.97], [0, -0.97, -2.88]]}]}, "ground_state": {"method": "r²SCAN", "program": "our DFT code", "energy_above_hull_meV_per_atom": 0, "magnetic_order_without_4f_moments": "none"}, "notes_on_the_results": {"notes": ["The remaining notes are on the crystal's structure and ground state.", "Learned potentials relaxed some other structures of this formula and put them higher, and DFT didn't calculate them, so one may still be lower."]}, "run_times": {"this_property": ["Our DFT code, HSE06 single point (22 atoms, 2×2×2 k-mesh): 27 s on 16 vCPUs (AMD EPYC).", "Our DFT code, HSE06 DFPT permittivity and Born charges with their ground state (22 atoms, 2×2×2 k-mesh, 4×4×4 k-mesh for the field's response in a reduced basis, 2×2×2 k-mesh for the exact exchange in that response): 13 min on 16 vCPUs (AMD EPYC).", "Together these used 3.5 vCPU-hours."]}}